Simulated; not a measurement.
{"formula": "CuMg2WO6", "space_group": "P2_1/c", "property": "relaxed structure and formation energy", "method": {"name": "r²SCAN+U (U = 3 eV on Cu and 3 eV on W)", "program": "dft", "known_error": "On oxides, oxysalts and halides of mono- and divalent Cu in our tests, each left out of the fit of its elements' energies, it missed measured formation enthalpies by 0.02 eV per atom on average. Its competing phases and elements may have used any of our builds. Put on one zero, their energies agreed within 0.13 meV per atom in nine of ten, but about one magnetic run in fifty ended in another state."}, "notes": ["A learned potential took the relaxation's first steps, and DFT finished it. No distortion of lower symmetry was looked for, except any that an order of spins or orbitals brings, so the crystal may be unstable against one.", "The values with spin–orbit coupling rest on a further run, with no atom moved and the spins started along c. All the others leave it out.", "The hull is built from a list of measured and predicted phases of these elements, in the same method. Most of those were relaxed by a learned potential and then loosely by DFT, which in a few left the potential's cell as it was.", "The energies of the metals with a U, and of O₂, F₂ and Cl₂, each have a shift that is fitted to measured formation enthalpies.", "A label such as O1 counts that element's sites, in the structure's order.", "The formation energy is relative to Cu's fitted energy, hcp Mg, W's fitted energy and O₂'s fitted energy.", "The relaxed crystal is itself among the listed phases, one from the Materials Project.", "Its gap is called direct or indirect in the zone of the magnetic cell, which is twice as large as the crystal's primitive cell and folds its bands.", "The formation energy isn't corrected for spin–orbit coupling.", "In our tests on ten oxides and oxychlorides of divalent Cu, the gap in r²SCAN with a U missed measured ones by 0.4 eV on average, and was from 1.0 too narrow to 0.4 too wide.", "r²SCAN+U can choose the wrong magnetic order, or give one to a crystal that really has none."], "caution": "Some of these results are doubtful; see the notes after them.", "structure": {"cell": {"a": 4.999, "b": 5.114, "c": 9.562, "beta": 120.17}, "sites": [["Cu", "2a", 0, 0, 0], ["Mg", "4e", 0.2033, 0.0406, 0.7198], ["W", "2d", 0.5, 0, 0.5], ["O", "4e", 0.1455, 0.1908, 0.4628], ["O", "4e", 0.2068, 0.711, 0.3887], ["O", "4e", 0.4473, 0.1214, 0.3003]], "relaxed_in": "r²SCAN+U (U = 3 eV on Cu and 3 eV on W)", "before_relaxation": {"source": "a calculated one from the Materials Project", "space_group": "P2_1/c", "cell": {"a": 5.001, "b": 5.176, "c": 9.811, "beta": 119.64}, "sites": [["Cu", "2a", 0, 0, 0], ["Mg", "4e", 0.2056, 0.052, 0.7322], ["W", "2d", 0.5, 0, 0.5], ["O", "4e", 0.1387, 0.2009, 0.4477], ["O", "4e", 0.2008, 0.7103, 0.3911], ["O", "4e", 0.4615, 0.1074, 0.3028]]}}, "values": {"formation_energy_eV_per_atom": -2.249, "energy_above_hull_meV_per_atom": 85, "band_gap_eV": 2.05, "gap_is_direct": false, "least_direct_gap_eV": 2.1, "density_g_per_cm3": 6.16, "volume_Å3_per_atom": 10.57, "magnetic_order": "antiferromagnetic", "kind_of_order_is_decided_in_this_method": true, "net_moment_μB_per_formula_unit": 0.0, "band_gap_with_spin_orbit_eV": 2.05, "dimensions_of_bonding": 3, "is_polar": false, "nearest_neighbours_Å": {"Cu–O": 1.85, "W–O": 1.89, "Mg–O": 2.03}, "neighbours": {"Cu": "6 O (2 at 1.85, 2 at 2.11 and 2 at 2.68 Å, the nearest two 180° apart) [2 more O at 3.12 Å]", "Mg": "6 O (5 at 2.03 to 2.18 and 1 at 2.45 Å) [MgO₆ octahedron, uneven bonds, angles 73 to 118°; 1 more O at 2.84 Å]", "W": "6 O (2 at 1.89, 2 at 1.90 and 2 at 1.97 Å) [WO₆ octahedron, angles 85 to 95°]", "O1": "1 Cu at 1.85 Å, 1 W at 1.89 Å and 2 Mg at 2.10 and 2.45 Å", "O2": "1 W at 1.97 Å, 2 Mg at 2.06 and 2.18 Å and 1 Cu at 2.11 Å", "O3": "1 W at 1.90 Å, 2 Mg at 2.03 Å and 1 Cu at 2.68 Å"}, "shortest_distances_of_other_pairs_Å": {"Cu–Mg": 2.97, "Mg–W": 3.07, "Mg–Mg": 3.49, "Cu–W": 3.58}, "lowest_mixture_of_other_formulas": [{"formula": "MgWO4", "space_group": "P2/c", "share_of_atoms": 0.6, "formation_energy_eV_per_atom": -2.603, "structure_is_from": "the Materials Project"}, {"formula": "CuO", "space_group": "C2/c", "share_of_atoms": 0.2, "formation_energy_eV_per_atom": -0.813, "structure_is_from": "the Materials Project"}, {"formula": "MgO", "space_group": "Fm-3m", "share_of_atoms": 0.2, "formation_energy_eV_per_atom": -3.047, "structure_is_from": "the Materials Project"}], "energy_above_that_mixture_meV_per_atom": 85}, "notes_on_the_results": {"notes": ["Through its 6 O, Cu shares faces with 2 Mg, and corners with 6 Mg and 6 W. Through its 6 O, Mg shares a face with 1 Cu, edges with 1 Mg and 2 W, and corners with 3 Cu, 4 Mg (Mg–O–Mg 111 to 134°) and 2 W. Through its 6 O, W shares edges with 4 Mg, and corners with 6 Cu and 4 Mg.", "Another structure of this formula, one from the Materials Project in space group P1, lies 2 meV per atom above the crystal, which counts as a tie, and its volume is about 4% larger.", "Occupations of the d shells' natural orbitals, out of 1 for each spin, with U = 3 eV on Cu and 3 eV on W: Cu, majority 1.00 × 2, 0.99 × 2, 0.98 and minority 1.00 × 2, 0.99 × 2, 0.34; W, 0.41, 0.39, 0.35, 0.33, 0.31 in both spins.", "The electrons with a U may settle in several states, and this is the lowest that a search found in this cell."]}, "run_times": {"relaxation_and_ground_state": ["The learned potential PET-MAD, first guess at the structure, which DFT may not use (20 atoms): 19 s on 4 vCPUs (AMD EPYC).", "r²SCAN+U single point, 8 runs: from 8 s (20 atoms, 48 k-points, light settings) to 25 s (40 atoms, 12 k-points, spin-polarised, light settings) on 4 vCPUs (AMD EPYC), summing to 2.3 min.", "r²SCAN+U single point, 9 runs (spin-polarised): from 9 s (20 atoms, 48 k-points, light settings) to 41 s (40 atoms, 96 k-points) on 16 vCPUs (AMD EPYC), summing to 3.0 min.", "r²SCAN+U search for the lowest filling of the orbitals, 2 runs (spin-polarised, light settings): 16 s (20 atoms, 12 k-points) and 33 s (40 atoms, 9 k-points) on 4 vCPUs (AMD EPYC).", "r²SCAN+U relaxation (20 atoms, 48 k-points, spin-polarised, 6 steps): 17 s on 16 vCPUs (AMD EPYC).", "r²SCAN+U single point with band energies, 4 runs (40 atoms, spin-polarised): from 19 s (16 k-points, bands at 17 k-points) to 76 s (96 k-points, bands at 77 k-points) on 16 vCPUs (AMD EPYC), summing to 3.4 min.", "r²SCAN+U+SOC single point with band energies (40 atoms, 16 k-points, bands at 17 k-points): 68 s on 16 vCPUs (AMD EPYC).", "Together these used 2.3 vCPU-hours."]}}